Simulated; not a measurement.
{"material": "amorphous Ge₁₃Se₅₅Te₃₂", "nominal_atomic_percent": {"Ge": 13.0, "Se": 55.0, "Te": 32.0}, "how_its_cells_were_made": "A learned potential (a NEP) cooled 6 melts of about 100 atoms (starting temperature 1200 K) at 0.7 K/ps, under 0.3 GPa, and another, PET-MAD, annealed them. VASP, in r²SCAN+rVV10 without spin, then relaxed each glass's atoms and volume at 0 K. The melts were cooled under a load, which was chosen to bring six trial glasses near their measured densities. So fast a quench leaves more disorder than a real glass has, and the composition may really crystallise or unmix.", "cells": 6, "density": {"method": "The volume that VASP's r²SCAN+rVV10 gave after the learned potential's quench.", "known_error": "It was about 4% under the measured density in 32 chalcogenide glasses and films.", "g_per_cm3": 4.81}, "thermal_conductivity": {"method": "Calculated by the harmonic theory of Allen and Feldman, in r²SCAN+rVV10 without spin, by our plane-wave PAW DFT code. That relaxed each cell's atoms again at its volume, to 0.003 eV/Å, and found its force constants by perturbation theory, at 300 eV and Γ. They were interpolated to 4×4×4 wavevectors, with the long-ranged forces of the Born charges. Those forces are left out in cells 1, 2, 3 and 6, where the filled and empty levels at that k-point, which may be a defect's, lie within 0.5 eV, and the levels there are smeared by 0.05 eV. A mode's diffusivity sums its couplings to the others by the heat flux, and we gave that sum's delta function a Gaussian's standard deviation of 0.31 to 0.33 meV, which is four spacings of the lower half of the modes. The modes have Bose–Einstein statistics, and the structure is frozen at every temperature. Anharmonicity, the long free paths of sound waves, any electrons' heat and a film's interfaces are left out.", "known_error": "It usually reads low, and it failed its check on changes. For about 35 chalcogenide glasses and films at room temperature, it gave a median of about 0.75 of the measured value, and 0.6 to 1.15 for eight in ten. Most bulk selenides read about 0.7, as did Ge₂Sb₂Te₅, the best-measured film, while one laboratory's films and two Te-rich glasses mostly read high. It followed the changes among bulk Ge–Ga–Se glasses, but among like tellurides it did worse than assuming none. Other temperatures are unchecked, and many such glasses soften or crystallise below 600 K.", "numerical_tests": "In tests on about ten chalcogenide cells, another k-point moved the value at 300 K by up to 4%, and the recommended 500 eV by about 1% at most. Leaving out the Born charges' forces lowered it by 2 to 6%. VASP's force constants, with our own sum, gave 7% more in one cell. Twice the atoms moved GeSe₂'s by −1 ± 3%.", "cautions": ["Some of these results are doubtful; see the notes after them."], "at_300_k_w_per_m_k": 0.131, "its_standard_error_over_the_cells": 0.002, "by_cell_at_300_k_w_per_m_k": {"1": 0.125, "2": 0.129, "3": 0.135, "4": 0.129, "5": 0.14, "6": 0.126}, "thermal_diffusivity_at_300_k_mm2_per_s": 0.107, "by_temperature_w_per_m_k": {"100 K": 0.123, "150 K": 0.127, "200 K": 0.129, "250 K": 0.13, "300 K": 0.131, "400 K": 0.131, "500 K": 0.131, "600 K": 0.132}, "notes_on_the_results": {"cautions": ["In cells 1, 2, 3 and 6, some interpolated modes away from Γ are imaginary, and are left out."]}}, "minimum_thermal_conductivity": {"method": "Cahill and Pohl's formula, for comparison, with the speeds of sound from Voigt's averages of VASP's r²SCAN+rVV10 elastic constants. For those a learned potential proposed how the ions follow a strain.", "known_error": "It reads high. For about 35 chalcogenides, the value at 300 K was a median 1.3 times the measured one, and 1.1 to 2.1 for eight in ten. Such cells' Young's moduli average about 14% under the measured ones, so the speeds are probably a little low.", "longitudinal_and_transverse_speeds_km_per_s": [2.08, 1.11], "at_300_k_w_per_m_k": 0.23, "at_high_temperature_w_per_m_k": 0.24}, "thermodynamics": {"method": "Our harmonic sums over the same r²SCAN+rVV10 modes of our DFT code, at constant volume.", "known_error": "They weren't checked against measurements. They leave out anharmonicity, expansion, the glass transition and the configurational entropy.", "heat_capacity_j_per_g_k": {"100 K": 0.198, "150 K": 0.229, "200 K": 0.243, "250 K": 0.251, "300 K": 0.255, "400 K": 0.26, "500 K": 0.262, "600 K": 0.263}, "vibrational_entropy_at_300_k_j_per_k_and_mole_of_atoms": 45.1, "zero_point_energy_mev_per_atom": 23.2}, "vibrations": {"method": "Our sums over the same harmonic r²SCAN+rVV10 modes and Allen–Feldman diffusivities of our DFT code, with the cells pooled. A participation ratio is 1 where all atoms share a mode's energy equally.", "known_error": "They weren't checked against measurements. In four cells of various glasses, VASP's wavenumbers agreed within about 5 cm⁻¹ (root mean square). So small a cell describes the lowest band poorly, and overstates a localised mode's participation ratio.", "columns": ["per cent of the modes", "their mean diffusivity in mm²/s", "per cent of the conductivity at 300 K", "their mean participation ratio at Γ", "per cent of the infrared intensity at Γ, by the Born charges of cells 4 and 5"], "by_wavenumber_per_cm": {"0 to 20": [3.8, 0.418, 15.3, 0.37, 0.5], "20 to 40": [11.3, 0.253, 27.9, 0.45, 2.6], "40 to 60": [12.7, 0.182, 22.5, 0.45, 5.4], "60 to 80": [12.6, 0.132, 16.0, 0.43, 5.8], "80 to 100": [11.2, 0.09, 9.8, 0.38, 7.1], "100 to 120": [7.8, 0.053, 3.9, 0.27, 6.0], "120 to 140": [4.3, 0.026, 1.0, 0.15, 4.0], "140 to 160": [2.8, 0.01, 0.3, 0.07, 4.8], "160 to 180": [4.0, 0.014, 0.5, 0.07, 7.3], "180 to 200": [6.1, 0.012, 0.7, 0.09, 7.9], "200 to 220": [5.8, 0.011, 0.6, 0.07, 5.7], "220 to 240": [4.3, 0.008, 0.3, 0.06, 4.2], "240 to 260": [3.9, 0.008, 0.3, 0.07, 13.7], "260 to 280": [4.4, 0.01, 0.4, 0.08, 11.8], "280 to 300": [3.6, 0.012, 0.4, 0.08, 8.3], "300 to 320": [1.6, 0.006, 0.1, 0.06, 5.3]}}, "run_times": ["r²SCAN+rVV10 relaxation, perturbation theory and Allen–Feldman sums in our DFT code, 4 runs (100 atoms): 853 to 3,095 s each on 16 vCPUs (AMD EPYC).", "r²SCAN+rVV10 relaxation, perturbation theory with a field and Allen–Feldman sums in our DFT code, 2 runs (100 atoms): 962 to 2,960 s each on 16 vCPUs (AMD EPYC)."]}